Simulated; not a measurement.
{"formula": "Zr6MoAg", "space_group": "I4/mmm", "property": "plasma frequency and Fermi velocity", "method": {"name": "r²SCAN", "program": "The DFT code and BoltzTraP2 26.3.1", "known_error": "In our tests on 28 metals, its plasma frequencies missed the measured ones by 13% in the median and were mostly too high, most of all in the magnets Fe and FeSn, at 1.7 and 2.6 times the measured."}, "notes": ["BoltzTraP2 interpolated the bands from 278 irreducible k-points. The sums over the Fermi surface are at 300 K, without spin–orbit coupling. The plasma frequency is Drude's, unscreened. All electrons are taken to have one mean free path λ, which isn't calculated. Correlations that make electrons heavier are left out."], "values": {"plasma_frequency_eV": 3.63, "rms_fermi_velocity_1e5_m_per_s": 3.28, "resistivity_times_mean_free_path_1e-16_ohm_m2": 13.1, "lowest_plasma_frequency_eV": 3.21, "highest_plasma_frequency_eV": 3.83, "resistivity_times_mean_free_path_along_best_axis_1e-16_ohm_m2": 12.0, "resistivity_times_mean_free_path_along_worst_axis_1e-16_ohm_m2": 16.1}, "structure": {"cell": {"a": 4.705, "c": 15.296}, "sites": [["Zr", "4e", 0, 0, 0.2439], ["Zr", "8g", 0, 0.5, 0.1121], ["Mo", "2a", 0, 0, 0], ["Ag", "2b", 0, 0, 0.5]], "relaxed_in": "r²SCAN", "starting_structure": "a calculated one from the Alexandria database"}, "ground_state": {"method": "r²SCAN", "program": "dft", "energy_above_hull_meV_per_atom": 73, "magnetic_order": "none"}, "notes_on_the_results": {"notes": ["The plasma frequency is 3.83 eV in the ab plane and 3.21 along c, with a root mean square of 3.63. On their own k-mesh, these sums have 1.00 states per eV and atom at the Fermi level.", "The resistivity times λ is 12.0 × 10⁻¹⁶ Ω m² in the ab plane and 16.1 along c, with a harmonic mean of 13.1."]}, "run_times": {"this_property": ["r²SCAN single point with band energies, 2 runs (8 atoms, 288 k-points): 9 s (bands at 48 k-points) and 15 s (bands at 117 k-points) on 4 vCPUs (AMD EPYC).", "r²SCAN single point with band energies, 3 runs (8 atoms, 288 k-points): from 11 s (bands at 278 k-points) to 15 s (bands at 320 k-points) on 16 vCPUs (AMD EPYC), summing to 40 s.", "BoltzTraP2, band interpolation and Boltzmann transport, 3 runs (8 atoms, 10 bands): from 3 s (48 irreducible k-points) to 5 s (278 irreducible k-points) on 4 vCPUs (AMD EPYC), summing to 12 s.", "Together these used 13 vCPU-minutes."]}}